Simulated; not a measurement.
{"formula": "Sr2Pt3AuGe4", "space_group": "P-4m2", "property": "optical response and colour of a metal", "method": {"name": "r²SCAN", "program": "dft", "known_error": "In our tests on 21 metals, its reflectance near 633 nm missed the measured one by 4 percentage points in the median, but by 19 to 28 in copper, TiN and AuAl₂, and in an earlier test by 38 in VN."}, "notes": ["The spectrum is that of independent particles, without local fields or spin–orbit coupling. The free electrons' damping isn't calculated, but taken as 0.1 eV. The transitions between bands are smeared by 0.1 eV, and their lifetimes, which would smooth peaks and dips, are left out.", "A reflectance is a flat surface's at normal incidence, and the colour is that of its mirror reflection in daylight. They and ε are means over polarisations. The film is free-standing and has that mean ε, and the sunlight is AM1.5G. The sphere is far smaller than the wavelength, and a value for a range is a mean over photon energy.", "The lowest plasmon is taken as the first energy at which ε₁ rises through zero with an ε₂ under 2, or under 5 if that zero is sharp. The strongest peak of energy loss can lie far higher. Over 8 eV ε₁ often grazes zero, so the plasmon can be many eV wide, and another zero could have counted. Its energy hasn't been tested against measurement."], "structure": {"cell": {"a": 4.467, "c": 10.054}, "sites": [["Sr", "2g", 0, 0.5, 0.2539], ["Pt", "1a", 0, 0, 0], ["Pt", "2g", 0, 0.5, 0.6183], ["Au", "1b", 0.5, 0.5, 0], ["Ge", "1c", 0.5, 0.5, 0.5], ["Ge", "1d", 0, 0, 0.5], ["Ge", "2g", 0, 0.5, 0.8682]], "relaxed_in": "r²SCAN", "starting_structure": "a calculated one from the Alexandria database"}, "values": {"unscreened_plasma_energy_of_free_electrons_eV": 4.76, "least_unscreened_plasma_energy_over_polarisations_eV": 2.92, "polarisation_of_plasmon_and_onset": "across c", "lowest_plasmon_eV": 13.73, "interband_onset_eV": null, "reflectance_percent": {"450 nm": 52, "550 nm": 57, "633 nm": 64, "650 nm": 65}, "permittivity_at_633_nm": {"ε1": -9.5, "ε2": 14}, "interband_ε2": {"0.5 eV": 52, "0.75 eV": 44, "1 eV": 38, "1.25 eV": 24, "1.5 eV": 20, "2 eV": 12, "3 eV": 6.5, "5 eV": 6.8}, "plasmonic_quality_−ε1/ε2_at_633_nm": 0.7, "colour_CIELAB": {"L*": 81, "a*": 3, "b*": 6, "C*": 7}, "sunlight_absorbed_by_an_opaque_piece_percent": 36, "daylight_through_a_10_nm_film_percent": 37, "width_of_hyperbolic_range_eV": 0.0, "absorption_of_a_small_sphere_in_water_um2_per_um3": {"400 to 700 nm": 28, "700 to 1350 nm": 5.3}, "mean_interband_ε2_from_800_to_2500_nm": 35}, "ground_state": {"method": "r²SCAN", "program": "dft", "energy_above_hull_meV_per_atom": 6, "magnetic_order": "none"}, "notes_on_the_results": {"notes": ["The free electrons' plasma energy is 4.76 eV (5.4 across c and 2.9 along c). The plasmon is given for light polarised across c, where the crystal conducts best. That polarisation's ε₁ first rises through zero at 3.71 eV, but with an ε₂ of 5.4 that is too damped to count as a plasmon. The lowest zero that is sharp, or has little loss, is the plasmon at 13.73 eV.", "Up to 8 eV, the mean ε₂ of the transitions between bands has a local peak of 7.4 at 5.7 eV. For light polarised across c, the ε₂ of the transitions between bands is already over 1 at 0.3 eV, the lowest energy that is looked at, so no onset is given. A clear window, in which it stays under 1 just above the plasmon, is looked for only where the plasmon lies under 5 eV.", "At 633 nm, depending on the polarisation, it reflects 62% across c and 69% along c, a contrast of 7 points.", "Between 0.5 and 5 eV, a small sphere of it in water absorbs with its most prominent peak at 2.95 eV, where its cross-section for each volume is 49 μm² per μm³ and ε is −2.0 + 3.7i for the polarisation that absorbs most. The sphere's plasmon needs ε₁ near −3.5 and a small ε₂.", "From 3.13 eV to 3.71 eV, ε₁ is negative for one polarisation and positive for another, and that is the widest of several such stretches. But to count as hyperbolic it has to be larger in size than ε₂ in both, and no such range is 0.05 eV wide. Within that stretch it comes nearest at 3.26 eV, where ε is −2.0 + 6.3i across c and 1.3 + 4.0i along c."]}, "run_times": {"this_property": ["r²SCAN single point with independent-particle optics (10 atoms, 294 k-points, 147-point k-mesh for the optics, 161 bands, k·p interpolation between the k-points): 97 s on 4 vCPUs (AMD EPYC)."]}}